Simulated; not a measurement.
{"film": "amorphous InGaZnO₄", "defect": "one H in an oxygen vacancy", "method": "Plane-wave PAW DFT in VASP 6.6.1, with the potentials In_d, Ga_d_GW, Zn, O and H, at 450 eV, in a periodic amorphous cell of about 72 metal atoms, made self-consistent at the one k-point (¼, ¼, ¼). Each run begins with a rough one in PBEsol, which in a charged cell gives a BRMIX warning, as it starts from neutral atoms. Every run is a single point at a structure that r²SCAN relaxed in our DFT code, in a cell that a learned potential had quenched. A defect's structure is a minimum from a search about one site. It needn't be the lowest there, nor its charge the stable one. The cell has one defect for about 100 O, and a uniform background cancels any charge. Its O are matched to the perfect film's by the least movement, which also names any vacant site, and a distance from the defect is from the nearest of that site and its H. r²SCAN and LAK are meta-GGAs, and HSE06 is a screened hybrid. A shift is a core electron's binding energy, as XPS sees it, less its element's mean in the perfect cell. An initial-state shift has no hole, and is that of the depth of r²SCAN's 1s level, for the metals too. A shift with the hole comes from the cost in total energy of taking an electron from one atom's O 1s, In 3d, Ga 2p or Zn 2p shell and out of the cell, while the valence electrons relax, without spin, and the atoms and the other core electrons are held. That cost less the 1s level's depth is set against its mean over eight O, or two atoms of that metal, drawn at random from the perfect cell, and the difference is added to the initial-state shift. A defect's cell is aligned with the perfect one on the levels of the half of the atoms that lie furthest from the defect. The atoms described are any hydroxyl's O, the nearest metal to any H on metal and, where electrons are trapped, the nearby metal or pair of metals whose spheres gain most s electrons in r²SCAN. Beside an H, those must also match the metals that hold the electrons in our DFT code. If that leaves no O or no metal, the most changed one is added, which is that within 4 Å whose 1s level the defect moves most, up or down. In, Ga and Zn count as bonded to O within 2.65, 2.35 and 2.5 Å, and to H within 2.45, 2.2 and 2.25, and H to O within 1.3.", "film's_making": "The film is modelled by 8 cubic, periodic and stoichiometric cells of 168 atoms, with no surface and no hydrogen of their own. A learned potential cooled each from a melt, at 10 K/ps from 1,900 to 700 K, at no pressure. r²SCAN relaxed the cells to zero pressure, though a cube keeps a shear stress of about 1 GPa, and aged them: it put a vacancy (neutral, and +2) or a proton at each O, or a hydride beside each metal atom, relaxed, undid that and relaxed again, and kept any form that was over 0.04 eV lower with no O–O or metal–metal bond. A wider search can still find lower ones. A sputtered or ALD film isn't made so, and its structure may differ.", "known_errors": "An initial-state shift can have the wrong sign beside a defect: in our first 450 or so defects, r²SCAN's hole added 0.4 to 1.0 eV at a hydroxyl, and took 0.3 to 1.0 eV from a metal with trapped electrons, 0.2 ± 0.1 from a hydride's metal and 0.1 ± 0.2 from an O beside a vacancy. Beside a charged defect that was alone, with no free carriers, the shifts would be roughly 0.2 eV higher for each positive charge and lower for each negative one, which can be 100% of them, and that isn't added. The few drawn atoms leave the zero of the shifts with a hole unsure by about 0.04 eV, or 8% of a shift of 0.5 eV. In five defects' cells, a cutoff of 600 eV or four k-points moved r²SCAN's shifts by at most 0.01 eV, or 2% of their mean size. Between gases, such shifts were within about 5% of those of PySCF with all electrons, though each metal had only two or three gases. No larger cell was tried, and no second code has repeated a film.", "lab_check": "Against hydroxyls' measured O 1s shifts in eight crystalline hydroxides and oxyhydroxides, r²SCAN's were 14% (0.16 eV) off on average, mostly too small, which passes our bar of 25%. LAK's and HSE06's were 12% off. In amorphous InGaZnO₄, ZnGa₂O₄ and ZnAl₂O₄, seven separations of O 1s from a metal's line, less the same in that metal's own oxide, were 92% (0.23 eV) off in r²SCAN, which misses that bar, though the sources themselves scatter by 0.1 to 0.3 eV. The shifts of metal–metal bonds in GaSe and InSe had the right sign and were 33% too small, but are too few for a test. No shift at a vacancy or a hydride was checked.", "series": "XPS shifts: single H atoms in oxygen vacancies in amorphous InGaZnO₄", "cell": {"name": "cell 6, site 73", "atoms_with_no_defect": "In24 Ga24 Zn24 O96", "side_Å": 12.75, "film's_density_g/cm³": 5.84}, "charge": "−1", "hydrogen_is": "H on metal", "metals_about_the_vacant_site_in_the_perfect_film": "In3Ga", "atoms_within_4_Å_of_the_defect_or_described_below,_by_their_numbers_in_this_cell,_xyz_in_Å": "the vacant site: -0.04 0.23 -0.02; H 167: 0.00 0.00 0.00; In 12: 1.60 -1.05 0.07; In 9: -0.68 -0.32 -2.12; Ga 32: -1.82 0.74 1.50; In 0: 0.03 2.71 -0.66; O 138: 0.24 1.50 -2.36; O 152: 1.20 -1.36 -2.07; O 157: -2.54 -0.24 -1.15; O 154: 2.81 0.70 0.57; O 116: 1.68 -1.15 2.22; O 149: 0.54 -2.97 0.32; O 133: -1.36 -0.59 2.79; O 163: -2.01 2.69 -0.89; O 93: 1.83 3.24 0.23; Ga 41: 0.15 -1.52 3.21; O 144: -1.43 -2.45 -2.18; O 110: 0.86 1.99 2.99; In 2: 2.47 0.76 2.73; In 4: 0.49 -3.38 -1.70; Ga 30: -2.98 -2.04 -1.23; O 108: -3.57 -0.17 1.50; Zn 58: -2.40 3.20 1.01; Zn 65: -3.42 1.55 -1.58; O 128: 3.52 -1.69 -0.62", "about_this_form": ["A wider search in r²SCAN has since found a lower form at this site and charge.", "Its H is bonded as at charge +1, and metals nearby trap the two further electrons. Except in Ga-rich films with no In, such forms nearly always lie over their site's form at +1 in HSE06, even with the Fermi level at the conduction edge."], "atoms": [{"line": "O 1s of atom 163", "is": "the most changed O within 4 Å", "neighbours_(and_how_many_O_each_metal_has)": "Zn at 1.94 Å (5 O), Zn at 2.00 Å (4 O), In at 2.06 Å (5 O), Zn at 2.20 Å (6 O)", "from_the_defect_Å": 3.27, "in_the_perfect_film": "Ga at 1.93 Å (5 O), Zn at 1.94 Å (4 O), Zn at 2.13 Å (5 O), In at 2.16 Å (6 O)", "moved_from_there_Å": 1.35, "initial-state_shift_in_r²SCAN_eV": -0.59, "of_which_the_change_from_the_perfect_film_eV": -0.96, "shift_with_the_hole_eV": {"r²SCAN": -0.87, "LAK": -0.94, "HSE06": -0.93}}, {"line": "In 3d of atom 12", "is": "the nearest metal to an H on metal", "neighbours": "O at 2.14, 2.16, 2.19, 2.20 and 2.20 Å; H at 1.92 Å; nearest metal In at 3.12 Å", "from_the_defect_Å": 1.92, "in_the_perfect_film": "O at 2.13, 2.13, 2.14, 2.19, 2.20 and 2.21 Å; nearest metal In at 3.14 Å", "moved_from_there_Å": 0.05, "initial-state_shift_in_r²SCAN_eV": -0.14, "of_which_the_change_from_the_perfect_film_eV": 0.28, "shift_with_the_hole_eV": {"r²SCAN": -0.25, "LAK": -0.27, "HSE06": -0.27}}, {"line": "Ga 2p of atom 32", "is": "a metal with a share of the trapped electrons", "neighbours": "O at 1.91 and 1.98 Å; nearest metal Zn at 2.57 Å", "from_the_defect_Å": 2.39, "in_the_perfect_film": "O at 1.91, 1.93, 1.93, 1.94 and 2.01 Å; nearest metal Zn at 3.00 Å", "moved_from_there_Å": 0.91, "s_electrons_gained_in_r²SCAN": 0.32, "initial-state_shift_in_r²SCAN_eV": 0.34, "of_which_the_change_from_the_perfect_film_eV": 0.02, "shift_with_the_hole_eV": {"r²SCAN": -0.05, "LAK": -0.04, "HSE06": -0.05}}], "other_atoms_within_4_Å": {"columns": "the atom (and its neighbours), its distance from the defect in Å, its initial-state shift in r²SCAN, and the change in that from the perfect film, in eV", "rows": ["In 9 (5 O and 1 H, was 6 O) 2.25 0.14 0.12", "In 0 (5 O, was 6 O) 2.56 0.19 -0.17", "O 138 (In3) 2.67 -0.38 -0.09", "O 152 (In3Ga) 2.75 -0.21 -0.03", "O 157 (InGaZn, was InGa2Zn) 2.78 -0.04 -0.57", "O 154 (In2GaZn) 2.95 -0.41 0.08", "O 116 (In2GaZn) 3.01 0.46 0.08", "O 149 (In3) 3.03 -0.60 -0.04", "O 133 (InGa2) 3.16 0.18 -0.12", "O 93 (In2GaZn) 3.55 0.04 0.09", "Ga 41 (4 O) 3.56 -0.11 -0.02", "O 144 (In3Ga) 3.58 0.18 -0.19", "O 110 (In2Zn) 3.61 -0.42 -0.01", "In 2 (5 O, was 6 O) 3.76 -0.10 -0.01", "In 4 (6 O) 3.81 -0.41 -0.12", "Ga 30 (4 O) 3.82 0.04 -0.12", "O 108 (InGa2) 3.86 0.13 0.01", "Zn 58 (4 O) 3.93 0.19 0.09", "Zn 65 (5 O) 3.94 -0.21 -0.38", "O 128 (InGaZn2) 3.96 -0.23 0.04"]}, "initial-state_shifts_in_r²SCAN_of_the_cell's_95_O": {"mean_change_from_the_perfect_film_of_the_13_within_4_Å_eV": -0.13, "greatest_eV": {"here": 0.81, "at_the_same_sites_in_the_perfect_film": 0.78}, "number_over_+0.8_eV": {"here": 1, "at_the_same_sites_in_the_perfect_film": 0}}, "rough_addition_to_the_shifts_beside_the_defect_if_it_were_alone,_with_no_background_or_free_carriers,_as_a_point_charge_in_the_film's_calculated_static_permittivity_eV": -0.2, "mean_seconds_for_one_hole_on_16_vCPUs,_with_the_last_two_starting_from_r²SCAN's_orbitals": {"the start in PBEsol": 203, "r²SCAN": 411, "LAK": 416, "HSE06": 2259}, "run_times": ["r²SCAN ground state, with core levels and field gradients, in VASP, 2 runs (168 atoms): 497 to 527 s each on 16 vCPUs (Intel Xeon).", "single points with a core hole in r²SCAN, then LAK, then HSE06, in VASP, 3 runs (168 atoms): 2,612 to 3,936 s each on 16 vCPUs (AMD EPYC, Intel Xeon).", "LAK ground state, with core levels and field gradients, in VASP (168 atoms): 943 s on 16 vCPUs (AMD EPYC).", "HSE06 ground state, with core levels and field gradients, in VASP (168 atoms): 3,119 s on 16 vCPUs (AMD EPYC)."]}